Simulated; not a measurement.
{"formula": "HfZrTiNiPd3As4", "space_group": "Pm", "property": "band gap", "method": {"name": "HSE06, without phonons or spin–orbit coupling, but for the values that name the coupling", "program": "dft", "known_error": "In our tests HSE06 closed several narrow gaps, of up to 0.3 eV, and an optical one of 0.75 eV. A zero can also be false where the real crystal has a lower symmetry."}, "values": {"band_gap_eV": 0.0, "band_gap_with_spin_orbit_eV": 0.0}, "structure": {"cell": {"a": 6.458, "b": 3.849, "c": 7.562, "beta": 90.14}, "sites": [["Hf", "1a", 0, 0, 0], ["Zr", "1b", 0.083, 0.5, 0.383], ["Ti", "1a", 0.5034, 0, 0.8778], ["Ni", "1b", 0.1696, 0.5, 0.7519], ["Pd", "1a", 0.3924, 0, 0.2658], ["Pd", "1a", 0.9106, 0, 0.6349], ["Pd", "1b", 0.6878, 0.5, 0.1311], ["As", "1a", 0.3111, 0, 0.5916], ["As", "1a", 0.7892, 0, 0.3213], ["As", "1b", 0.2908, 0.5, 0.0493], ["As", "1b", 0.7685, 0.5, 0.8064]], "relaxed_in": "r²SCAN", "starting_structure": "a calculated one from the Open Quantum Materials Database"}, "ground_state": {"method": "r²SCAN", "program": "dft", "energy_above_hull_meV_per_atom": 17, "band_gap_eV": 0.0, "band_gap_with_spin_orbit_eV": 0.0, "magnetic_order": "none"}, "notes_on_the_results": {"notes": ["The valence and conduction bands overlap, by at least 0.34 eV.", "When HSE06 is made self-consistent with spin–orbit coupling, any gap is still under 0.05 eV."]}, "run_times": {"this_property": ["HSE06 single point with band energies (11 atoms, 105 k-points, bands at 14 k-points): 92 s on 16 vCPUs (Intel Xeon).", "HSE06+SOC single point with band energies (11 atoms, 105 k-points, bands at 3 k-points): 9.2 min on 32 vCPUs (Intel Xeon).", "Together these used 5.3 vCPU-hours."]}}